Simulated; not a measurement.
{"formula": "YNiRuP2", "space_group": "I-4m2", "property": "Mössbauer parameters", "of": {"nucleus": "99Ru"}, "method": {"name": "r²SCAN", "program": "dft", "known_error": "In our tests its isomer shifts missed 11 measured ones by 0.06 mm/s on average, of a range of 1.9."}, "notes": ["The parameters are for atoms at rest. Velocities are for the γ ray of 89.4 keV. The coupling is eQVzz, for the excited level's tabulated quadrupole moment Q of +231 mb (Stone, IAEA, INDC(NDS)-0833, 2021).", "The hyperfine field rests on the calculated magnetic order, leaves out its orbital and dipolar parts, which can be as large, and isn't given as a value. In our tests on two oxides, with parallel spins, it was 0.9 and 2.9 times the measured one.", "The isomer shift is against Ru metal, from the density at the nucleus by a straight line that is fitted to the measured shifts of 11 sites. Four of those are complex ions, which we calculated in salts of our own choice. We haven't compared this nucleus's calculated couplings with measured ones.", "The gradients are those of the magnetic state, whose order, uneven filling of the orbitals or slight distortion can give a site a gradient or an asymmetry that the structure's symmetry forbids.", "The gradient at Ru depends on how its open d shell is filled, which spin–orbit coupling, left out here, can change. In our tests on four salts of Fe with nearly degenerate d orbitals, the splittings were mostly 1.6 to 3 times too large."], "caution": "The crystal's structure or ground state is in some doubt; see the notes after the results.", "structure": {"cell": {"a": 3.891, "c": 9.743}, "sites": [["Y", "2a", 0, 0, 0], ["Ni", "2c", 0, 0.5, 0.25], ["Ru", "2d", 0, 0.5, 0.75], ["P", "4e", 0, 0, 0.3809]], "relaxed_in": "r²SCAN", "starting_structure": "a calculated one from the Alexandria database"}, "values": {"sites": {"Ru": {"isomer_shift_mm_per_s": -0.43, "quadrupole_coupling_mm_per_s": -0.19, "Vzz_1e21_V_per_m2": -2.51, "asymmetry": 0, "Vzz_axis": "along c", "contact_hyperfine_field_T": null}}}, "ground_state": {"method": "r²SCAN", "program": "dft", "energy_above_hull_meV_per_atom": 96, "magnetic_order": "antiferromagnetic", "kind_of_order_is_decided_in_this_method": false}, "notes_on_the_results": {"notes": ["At Ru the calculation gives a contact hyperfine field of size 3.9 T.", "By Löwdin's projections, Ru's d orbitals hold 7.61 electrons, and dxy + dx²−y² − (dxz + dyz)/2 − dz² is −0.04, with z along the axis of Vzz. These counts move charge from anions to cations, so they compare only between sites with like neighbours, and to about 0.03 electron. A positive imbalance makes Vzz more positive, but uneven p orbitals, which aren't counted, often outweigh it.", "The remaining notes are on the crystal's structure and ground state.", "The magnetic order is undecided, since the lowest states are too close to rank with confidence. DFT often gives a metal weak moments that the real one lacks, so this one's may not be real."]}, "run_times": {"this_property": ["r²SCAN single point with electric field gradients, 2 runs (10 atoms, spin-polarised): 29 s (2,700 k-points) and 40 s (1,280 k-points) on 16 vCPUs.", "r²SCAN single point (10 atoms, 600 k-points, spin-polarised): 48 s on 4 vCPUs (AMD EPYC).", "Together these used 22 vCPU-minutes."]}}